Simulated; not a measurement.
{"step": "Al(CH3)3F* → Al(CH3)2F* + CH3*", "face": "IrAl(110)", "about": "Part of a network of reactions for the thermal atomic layer deposition of IrAl on itself. The slab was cut from the crystal at rev-vdW-DF2's lattice (a = 3.006 Å), and is 6.5 Å thick, with its lowest 50% of atoms held and Al and Ir outermost. In rev-vdW-DF2 it had the lowest surface energy, by only 1 to 3%, of 8 endings of 5 low-index faces that aren't polar, each in its smallest cell, at chemical potentials midway between those of the film's equilibria with its two neighbouring solids. In rev-vdW-DF2's tests of this slab with Cl, CO and an adatom, a finer k-mesh than the energies' moved an energy of adsorption by up to 0.04 eV (2.2%), a wider cell (where the site was the same) by 0.02 eV (1.0%), and more held layers by 0.08 eV (4.1%), where the percentages are of those energies' mean size.", "method": "Plane-wave PAW DFT in our DFT code. rev-vdW-DF2 made the structures and vibrations, from starts that learned potentials proposed, and r²SCAN+rVV10, optB88-vdW and RPBE are single points on those structures. optB88-vdW is close kin to rev-vdW-DF2, so their agreement shows little, and RPBE has no dispersion, so it binds large fragments too weakly. A star marks what is adsorbed. Each fragment is alone in its cell on a clean face, where a film that grows is crowded and rough. Energies are electronic, with no zero-point energy unless they say so. The slab is Al32Ir32, with its lowest 32 atoms held, in a cell of 1.02 nm² by 25 Å, with a dipole correction. Its k-mesh is 2×2 shifted for structures and 3×3 for energies, which are extrapolated from a Gaussian smearing of 0.2 eV. Each energy had a search for lower electronic states. rev-vdW-DF2's also tested for a magnet, and the other methods have spin only where it found one. Wavenumbers are with the slab held still, so by the reduced mass the stretch of a bond to one of its atoms is too low, by up to about half where that atom is much the lighter. Reactants and products are each at their lowest found, and apart, from runs that aren't among those timed here. Atoms count as bonded within 1.22 times the sum of their covalent radii plus 0.1 Å, and hollows of different stacking aren't told apart.", "search": "The learned potential PET-MAD began 18 scans and 40 guesses with the bonds half made, and refined the lowest, which it also tried at 24 other places. Another learned potential climbed from 32 copies of the lowest tops. DFT tried 3 of the lowest paths, and a lower one may exist. Moves between sites and conformers are taken to be faster than the step. One calculator jumped between all these structures, which is the likely cause of any warning on its trajectory's energy.", "known_errors": ["Against 15 barriers of small molecules on Ru, Rh, Ir and NiAl, derived from measurements (three are those of functionals that match molecular beams, one of them RPBE), the mean absolute error was 0.41 eV (46% of the mean size) in rev-vdW-DF2, 0.50 (55%) in r²SCAN+rVV10, 0.35 (39%) in optB88-vdW and 0.16 (18%) in RPBE. On average rev-vdW-DF2 put the 7 from the gas 0.56 eV (77%) too low, the 5 splittings on the surface 0.29 eV (31%) too low and the 3 recombinations 0.28 eV (22%) too high. In rev-vdW-DF2, 29 differences between them of over 0.2 eV (0.87 on average) were 58% off, and 86% had the right sign. So rev-vdW-DF2 missed our pass mark (0.2 eV and 25%, with differences under 50% off and 85% right in sign). RPBE met it. Trends between faces are barely tested. No measured case had a halogen, a precursor or a large ligand, or was on Mo or a silicide.", "In all 26 whole reactions that were checked against tabulated enthalpies (of metal halides, carbonyls and RuO₄), all four methods put the way from the gaseous precursor to the film too far uphill, by a mean 1.6 to 1.9 eV a molecule (47% to 57% of the mean size). Their spread doesn't show this error, and how it's shared among the steps is unknown.", "A random 162 steps were searched again on PET-MAD alone, about three times as hard and from another seed. In rev-vdW-DF2 its top was over 0.1 eV lower (about 14% of a typical barrier) in 24, and that much higher in 11. Only 10 of the lower ones were converged saddles that lead to the products, and those were at most 0.5 eV lower.", "As a test of the program alone, VASP made r²SCAN+rVV10 single points on the same structures for 1099 steps of smaller fragments without spin. Its barriers differed from our DFT code's by a mean 0.004 eV (0.6% of their mean size), and by at most 0.03."], "outcome": "In DFT a rough band between a minimum of the reactants and one of the products showed no saddle above both, so the top is the highest minimum on it.", "top_above_the_reactants_eV": {"rev-vdW-DF2": 0.01, "r²SCAN+rVV10": 0.0, "optB88-vdW": 0.02, "RPBE": 0.03, "range": "0.03 eV, of values near zero (0.02 eV without RPBE)"}, "reaction_energy_eV": {"rev-vdW-DF2": -0.51, "r²SCAN+rVV10": -0.45, "optB88-vdW": -0.55, "RPBE": -0.67, "range": "0.22 eV, 40% of their mean size (0.10 eV without RPBE)", "signs": "agree"}, "rates": {"about": "By transition-state theory, at kT/h over the highest in free energy of the top and the two sides, with no tunnelling, diffusion or count of equivalent paths. Where two fragments meet, a constant is per site, and is to be multiplied by both coverages. The adsorbate's atoms vibrate harmonically on a rigid slab, with imaginary modes and those under 50 cm⁻¹ raised to that, which understates the entropy of what is loosely bound.", "°C": [200, 300, 400], "forward": "In every method its free energy only falls, so it's at the theory's ceiling of kT/h, about 1e13 per s.", "backward": {"rev-vdW-DF2_zero_point_change_to_the_top_eV": -0.01, "rev-vdW-DF2_prefactor_over_the_top_at_300_°C_per_s": "2.1e+12", "log10_rate_constant_per_s": {"rev-vdW-DF2": [6.5, 7.5, 8.2], "r²SCAN+rVV10": [7.1, 8.0, 8.7], "optB88-vdW": [6.0, 7.1, 7.9], "RPBE": [4.8, 6.1, 7.0], "range": [2.3, 1.9, 1.7], "range_without_RPBE": [1.1, 0.9, 0.8]}}}, "in_rev-vdW-DF2": {"apart": {"Al(CH3)3F*": "Al to 2 Al and 2 Ir; C to 1 Ir (×2); F to 1 Al", "Al(CH3)2F*": "Al to 2 Al and 2 Ir; C to 1 Ir; F to 1 Al", "CH3*": "C to 1 Ir"}, "along_the_path": {"before": {"eV_against_the_top_on_the_structures_mesh": 0.0, "parting_Al1–C6_Å": 2.65, "bonded": "Al to 2 Al and 2 Ir; C to 1 Ir (×2); F to 1 Al"}, "top": {"eV_against_the_top_on_the_structures_mesh": 0.0, "parting_Al1–C6_Å": 2.65, "bonded": "Al to 2 Al and 2 Ir; C to 1 Ir (×2); F to 1 Al"}, "after": {"eV_against_the_top_on_the_structures_mesh": -0.01, "parting_Al1–C6_Å": 2.91, "bonded": "Al to 2 Al and 2 Ir; C to 1 Ir; C to 2 Ir; H to 1 Ir; F to 1 Al"}}, "at_the_top": {"bonds_to_the_slab_Å": {"Al1–Ir(s)": [2.54, 2.56], "Al1–Al(s)": [2.8, 3.0], "C2–Ir(s)": [2.24], "C6–Ir(s)": [2.22], "F14–Al(s)": [1.92]}, "own_bonds_Å": {"Al1–C2": 2.43, "Al1–C10": 1.96, "Al1–F14": 1.83}, "bader_charge_e": 0.01, "bader_charges_e": {"Al1": 2.22, "C2": -0.33, "C6": -0.3, "C10": -0.71, "F14": -0.94}, "work_function_eV": {"clean": 5.22, "with_it": 4.68}, "d_band_centre_of_the_bonded_atoms_when_clean_eV": -1.69, "largest_move_of_a_slab_atom_Å": 0.26, "wavenumbers_cm-1": "51i 81 88 112 126 169 171 184 190 232 252 261 297 323 399 405 483 640 660 676 715 729 766 778 1199 1225 1236 1360 1391 1403 1410 1418 1423 2661 2820 2917 2927 2934 2998 3002 3015 3024", "structure_Å": "Al1 0.00 0.00 1.95; C2 -1.37 -2.00 2.06; H3 -1.80 -3.02 1.97; H4 -2.14 -1.42 2.59; H5 -0.51 -2.15 2.74; C6 1.82 1.92 1.91; H7 2.58 1.23 2.30; H8 1.08 2.09 2.70; H9 2.33 2.92 1.84; C10 -0.69 0.71 3.65; H11 0.07 0.63 4.44; H12 -1.59 0.19 4.00; H13 -0.96 1.78 3.55; F14 1.51 -1.03 2.12; Al(s) -1.80 1.28 -0.07; Al(s) 1.80 -1.28 0.23; Ir(s) -0.99 -1.27 -0.01; Ir(s) 0.87 1.37 -0.03"}}, "run_times": ["a search for a fragment's poses with the learned potential PET-MAD (78 atoms): 534 s on 16 vCPUs (Intel Xeon).", "a search for a step's saddles with the learned potential PET-MAD (78 atoms): 807 s on 16 vCPUs (AMD EPYC).", "rev-vdW-DF2 search for a saddle and its ends in our DFT code, with the learned potential PET-MAD choosing the steps, 2 runs (78 atoms): 358 to 361 s each on 16 vCPUs (AMD EPYC, Intel Xeon).", "rev-vdW-DF2 relaxation of a slab in our DFT code (64 atoms): 18 s on 16 vCPUs (AMD EPYC).", "rev-vdW-DF2 single point on a slab in our DFT code, with a search for lower electronic states, 3 runs (64 to 78 atoms): 13 to 195 s each on 16 vCPUs (AMD EPYC).", "r²SCAN+rVV10 single point on a slab in our DFT code, with a search for lower electronic states, 2 runs (64 to 78 atoms): 79 to 98 s each on 16 vCPUs (AMD EPYC).", "optB88-vdW single point on a slab in our DFT code, with a search for lower electronic states, 2 runs (64 to 78 atoms): 30 to 76 s each on 16 vCPUs (AMD EPYC, Intel Xeon).", "RPBE single point on a slab in our DFT code, with a search for lower electronic states, 2 runs (64 to 78 atoms): 19 to 38 s each on 16 vCPUs (AMD EPYC).", "searches for saddles and their ends with a learned potential, and not DFT (78 atoms): 10 s on one shared H100.", "rev-vdW-DF2 force constants of an adsorbate by finite differences in our DFT code, 3 runs (78 atoms): 308 to 804 s each on 16 vCPUs (AMD EPYC, Intel Xeon)."]}